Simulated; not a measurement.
{"formula": "Li4SrP2", "space_group": "R-3m", "property": "point defect", "of": {"defect": "Na on Sr's site"}, "method": {"name": "HSE06 supercell at one k-point, with the atoms held where r²SCAN left them after a search in PBEsol, and corrected for its size", "program": "VASP 6.6.1, with our DFT code for the band gap and the permittivities, and pydefect 0.10.1 for the correction"}, "notes": ["Charges from +1 to −1 were calculated, in a supercell of 49 atoms whose images lie 10.2 Å apart. There, at one mean-value k-point, away from Γ, VASP relaxed ten defect structures with PBEsol, and then, with r²SCAN, the best at each charge that the defect held. A relaxation stops, often at its first step in the second functional, once it is predicted to gain under 4 meV more in the first or 8 meV in the second, and that gain is counted. One that runs out of steps may have up to 50 meV left. The size correction (after Kumagai and Oba) uses a static permittivity of 13.2 to 17.6 by axis.", "Only the nearest neighbours are listed, so longer bonds may be left out.", "A shallow level's depth isn't the hybrid's own, since the model takes its mass and permittivity from the study in r²SCAN.", "The remaining notes are on the crystal's structure and ground state.", "The gap in r²SCAN is typically 20 to 30% too narrow, by our tests."], "caution": "Some of these results are doubtful; see the notes after them.", "values": {"host_band_gap_eV": 1.65, "stable_charges": [0, -1], "transition_levels": [{"charges": "0/-1", "above_valence_band_eV": 0.04, "below_conduction_band_eV": 1.61, "kind": "shallow acceptor"}]}, "structure": {"cell": {"a": 4.284, "c": 23.526}, "sites": [["Li", "6c", 0, 0, 0.1377], ["Li", "6c", 0, 0, 0.4298], ["Sr", "3a", 0, 0, 0], ["P", "6c", 0, 0, 0.2458]], "relaxed_in": "r²SCAN", "starting_structure": "a calculated one from the Materials Project"}, "ground_state": {"method": "r²SCAN", "program": "our DFT code", "energy_above_hull_meV_per_atom": 0, "magnetic_order": "none"}, "notes_on_the_results": {"notes": ["VASP then ran HSE06 on two of the defect's structures and on the perfect cell, with the atoms held. Those are the states that were stable in r²SCAN or might become so, and the hybrid hasn't tested any other charge. The valence-band top is the perfect cell's highest level, moved by r²SCAN's step from its k-point to the true top, and the gap of 1.7 eV is HSE06's by our DFT code.", "As the Fermi level rises through the gap, the defect's charge goes from 0 to −1. (0/−1) is shallow: no deeper state of its hole was found, and a hydrogen-like model with a calculated band mass of 0.7 free-electron masses binds it by roughly 0.045 eV. No positive state was found to be stable in the gap.", "Counting from the valence-band top, the study from r²SCAN's energies, in the same gap, has (0/−1) shallow, about 0.045 eV from the valence-band top by a hydrogen-like model.", "At a charge of −1, it has 8 Li at 3.17 to 3.26 Å, 6 P at 3.26 Å and 6 Sr at 4.24 to 4.28 Å, where Sr had 6 P at 3.22 Å, 8 Li at 3.24 to 3.36 Å and 6 Sr at 4.28 Å.", "In HSE06 some of the charge is in a band at a charge of 0, so that state is left out.", "These further numbers aren't settled. A state at a charge of 0 isn't counted, since some of the charge is in a band. If it is counted, then by HSE06's own states, at 0 and −1, (0/−1) lies 0.04 eV above the valence-band top. The energy of so spread a hole depends on the cell. At its one k-point, the perfect crystal's highest filled level lies 0.28 eV below the valence-band top, and the hole gains up to 0.15 eV by exchange with itself."], "on_the_method": {"known_error": "Only two deep acceptors' levels were checked, which were 0.06 and 0.13 eV deeper than measured."}}, "run_times": {"this_property": ["Our DFT code, r²SCAN single point (7 atoms, 81 k-points): 5 s on 4 vCPUs (AMD EPYC).", "Our DFT code, HSE06 single point with band energies (7 atoms, 196 k-points, bands at 1 k-point): 28 s on 16 vCPUs (Intel Xeon).", "Our DFT code, r²SCAN single point with band energies (7 atoms, 196 k-points, bands at 4 k-points): 3 s on 4 vCPUs (AMD EPYC).", "Our DFT code, r²SCAN DFPT Γ-point phonons, permittivity and Born charges with their ground state (7 atoms, 196 k-points, further k-points of its own for the field's response): 18 s on 16 vCPUs (AMD EPYC).", "pydefect, finite-size charge corrections, 10 runs: 2 to 4 s each on 4 vCPUs, summing to 23 s.", "Its runs, timed or not, include those on the perfect crystal, and the semilocal search for the defect's structures."]}}